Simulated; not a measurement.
{"formula": "Rb2KHoF6", "space_group": "Fm-3m", "property": "orbital make-up of the electronic states", "method": {"name": "r²SCAN, with Löwdin's projections of the states", "program": "our DFT code", "known_error": "In our tests on 61 crystals, our DFT code and VASP agreed within 0.05 eV on a centre and 1 point on a share nine times in ten, but another choice of orbitals often changes a share by 10 to 60% of itself, and typically moves a centre by 0.1 eV, or by 0.3 for an early metal's d and 0.7 for a metal's p."}, "notes": ["Our DFT code projects the states on free atoms' orbitals, made orthogonal by Löwdin's method, and our own script averages over energy, so counts and shares are approximate.", "A shell's centre is the mean energy of the middle 80% of its filled states, over all its element's atoms, and its marks are the means around their 10% and 90% points. Its count includes its share of the bonds, so a formally empty shell has one too.", "What a shell has below the lowest energy that is counted, as in the 2s bands of N, O and F, is left out, so its count can be short.", "Energies are from the valence-band top, and states are counted down to −12 eV, or −17 for Rb 4p and K 3p. A shell may have gaps between its marks, so its centre is a mean and needn't be a level. Weight in a distant band can pull a mark far out, and the centre too.", "The shares of the highest filled and the lowest empty state are means over any states that are degenerate with them. Those within 0.3 eV can differ, since a flatter band nearby can outweigh that state.", "The d shell of Ho is wide enough to take in part of the neighbours' states, so its weight in the filled states can be too high.", "These states are calculated without spin–orbit coupling, which would split Rb 4p.", "The remaining notes are on the crystal's structure and ground state.", "Ho is calculated as trivalent, with its 4f electrons held in the core, so their moment and levels are left out. Its PAW file is pslibrary's, regenerated with an added f projector that was set by agreement with VASP.", "The gap in r²SCAN is usually too narrow, but the 4f levels that are left out, above all Pr's and Tb's, can really lie inside a wide gap, and make the real one narrower still."], "caution": "Some of these results are doubtful; see the notes after them.", "values": {"filled_shells": {"Rb 4p": {"electrons_per_atom": 6.0, "centre_eV": -7.37, "lower_mark_eV": -7.4, "upper_mark_eV": -7.3}, "K 3p": {"electrons_per_atom": 6.0, "centre_eV": -8.45, "lower_mark_eV": -8.5, "upper_mark_eV": -8.4}, "Ho 5d": {"electrons_per_atom": 1.1, "centre_eV": -1.23, "lower_mark_eV": -1.9, "upper_mark_eV": -1.1}, "F 2p": {"electrons_per_atom": 5.7, "centre_eV": -0.58, "lower_mark_eV": -1.3, "upper_mark_eV": -0.1}}, "shares_within_0.3_eV_of_the_valence_band_top_percent": {"F 2p": 98, "the rest": 2}, "shares_within_0.3_eV_of_the_conduction_band_bottom_percent": {"F 2p": 1, "the rest": 99}, "shares_of_the_highest_filled_state_percent": {"F 2p": 100}, "shares_of_the_lowest_empty_state_percent": {"the rest": 100}}, "structure": {"cell": {"a": 9.293}, "sites": [["Rb", "8c", 0.25, 0.25, 0.25], ["K", "4a", 0, 0, 0], ["Ho", "4b", 0.5, 0.5, 0.5], ["F", "24e", 0.2694, 0, 0]], "relaxed_in": "r²SCAN", "starting_structure": "a calculated one from the Open Quantum Materials Database"}, "ground_state": {"method": "r²SCAN", "program": "our DFT code", "energy_above_hull_meV_per_atom": 29, "magnetic_order_without_4f_moments": "none"}, "notes_on_the_results": {"notes": ["The highest energy at which Rb 4p holds most of the states is −7.27 eV, and the next band begins 5.65 eV above that. The highest energy at which K 3p holds most of the states is −8.42 eV, and the next band begins 0.95 eV above that.", "The rest of the states lies in shells that aren't named, such as most elements' outer s, or in no orbital, as between the atoms. At the conduction-band bottom it is so large that the named shells are a poor description. Most metals' empty p shells aren't projected on, so their neighbours' counts and shares take in part of that weight.", "The remaining notes are on the crystal's structure and ground state.", "The crystal lies 29 meV per atom above another structure of this formula, one built by analogy with a form of Rb₂KYF₆, in space group P2_1/c."]}, "run_times": {"this_property": ["Our DFT code, r²SCAN single point with density of states (10 atoms, 5×5×5 k-mesh, 11×11×11 k-mesh for the density of states): 6 s on 16 vCPUs (AMD EPYC)."]}}